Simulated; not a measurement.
{"formula": "KMgUBr6", "space_group": "P-31c", "property": "orbital make-up of the electronic states", "method": {"name": "r²SCAN+U (U = 1 eV on uranium), with Löwdin's projections of the states", "program": "dft", "known_error": "We haven't tested it with a U on an f shell, and without a U another choice of orbitals often changes a share by 10 to 60% of itself, and typically moves a centre by 0.1 eV, or by 0.3 for an early metal's d and 0.7 for a metal's p."}, "notes": ["The DFT code projects the states on free atoms' orbitals, made orthogonal by Löwdin's method, and our own script averages over energy, so counts and shares are approximate.", "A shell's centre is the mean energy of the middle 80% of its filled states, over all its element's atoms, and its marks are the means around their 10% and 90% points. Its count includes its share of the bonds, so a formally empty shell has one too.", "Energies are from the valence-band top, and states are counted down to −12 eV, or −17 for K 3p, U 6d and Br 4p. A shell may have gaps between its marks, so its centre is a mean and needn't be a level. Weight in a distant band can pull a mark far out, and the centre too.", "The U lowers the filled states of the shell that it acts on and raises the empty ones, so these figures depend on its size.", "In reality the 5f states of U are much changed by spin–orbit coupling and by correlation, which are left out, so their figures are only a rough guide.", "The shares of the highest filled and the lowest empty state are means over any states that are degenerate with them. Those within 0.3 eV can differ, since a flatter band nearby can outweigh that state.", "The rest of the states lies in shells that aren't named, such as most elements' outer s, or in no orbital, as between the atoms. Most metals' empty p shells aren't projected on, so their neighbours' counts and shares take in part of that weight.", "The d shell of U is wide enough to take in part of the neighbours' states, so its weight in the filled states can be too high.", "These states are calculated without spin–orbit coupling, which would split Br 4p.", "The remaining notes are on the crystal's structure and ground state.", "The ground state's moments on uranium are the spins alone, without the orbital moments that spin–orbit coupling brings. The real moments on uranium, and their order, may be quite different, or they may vanish.", "In our tests on UO₂, CeO₂ and CeF₃, the gap in r²SCAN+U was about 1 to 3 eV too narrow (against the measured gaps in Chen and Kaltsoyannis, J. Phys. Chem. C 126, 11426, 2022; Lukens et al., Chemical Science, 2023; and Itoh et al., Journal of Luminescence, 2009).", "With spin–orbit coupling a gap in r²SCAN+U is usually too narrow, so it needn't be nearer the real one than the gap without.", "r²SCAN+U can choose the wrong magnetic order, or give one to a crystal that really has none."], "caution": "The crystal's structure or ground state is in some doubt; see the notes after the results.", "values": {"filled_shells": {"K 3p": {"electrons_per_atom": 6.0, "centre_eV": -14.08, "lower_mark_eV": -14.1, "upper_mark_eV": -14.0}, "U 6d": {"electrons_per_atom": 1.7, "centre_eV": null, "lower_mark_eV": null, "upper_mark_eV": -3.0}, "U 5f": {"electrons_per_atom": 3.2, "centre_eV": -0.06, "lower_mark_eV": -1.7, "upper_mark_eV": 0.0}, "Br 4p": {"electrons_per_atom": 5.5, "centre_eV": -3.34, "lower_mark_eV": -4.5, "upper_mark_eV": -2.6}}, "shares_within_0.3_eV_of_the_valence_band_top_percent": {"U 5f": 95, "Br 4p": 4, "the rest": 1}, "shares_within_0.3_eV_of_the_conduction_band_bottom_percent": {"U 5f": 71, "U 6d": 18, "Br 4p": 4, "the rest": 7}, "shares_of_the_highest_filled_state_percent": {"U 5f": 95, "Br 4p": 5}, "shares_of_the_lowest_empty_state_percent": {"U 6d": 46, "U 5f": 39, "Br 4p": 3, "the rest": 12}, "other_spins_edge_below_the_valence_band_top_eV": 2.41, "other_spins_edge_above_the_conduction_band_bottom_eV": 0.29, "top_and_bottom_have_opposite_spins": false}, "structure": {"cell": {"a": 7.286, "c": 14.119}, "sites": [["K", "2b", 0, 0, 0], ["Mg", "2c", "1/3", "2/3", 0.25], ["U", "2d", "2/3", "1/3", 0.25], ["Br", "12i", 0.0243, 0.3781, 0.1374]], "relaxed_in": "r²SCAN+U (U = 1 eV on uranium)", "starting_structure": "a calculated one from the Alexandria database"}, "ground_state": {"method": "r²SCAN+U", "program": "dft", "energy_above_hull_meV_per_atom": 33, "magnetic_order": "ferromagnetic", "kind_of_order_is_decided_in_this_method": false}, "notes_on_the_results": {"notes": ["Part of U 6d lies far down, among the s bands, which pull its lower mark down to −15.6 eV, and can pull its centre too, which comes out at −5.49 eV, so neither is given as a value.", "The highest energy at which K 3p holds most of the states is −14.02 eV, and the next band begins 8.75 eV above that.", "The remaining notes are on the crystal's structure and ground state.", "The magnetic order is undecided, since the lowest states are too close to rank with confidence. The spins lie 7.3 Å or more apart and hardly couple, so they would be paramagnetic at all but the lowest temperatures.", "The electrons with a U may settle in several states, and this is the lowest that a search found in this cell."]}, "run_times": {"this_property": ["r²SCAN+U single point with density of states (18 atoms, 48 k-points, 324-point k-mesh for the density of states, spin-polarised): 1.9 min on 16 vCPUs (Intel Xeon)."]}}